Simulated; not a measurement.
{"formula": "MgB2", "space_group": "P6/mmm", "property": "sound speeds, the Debye temperature, and rough estimates of the thermal conductivity", "method": {"name": "Christoffel's equation for sound, starting from the crystal as relaxed in vdW-DF3-opt2", "program": "VASP 6.6.1", "run_in": "vdW-DF3-opt2", "by_quantity": ["Debye temperature, longitudinal speed of sound, transverse speed of sound: vdW-DF3-opt2, from the elastic constants"], "in_general": "The elastic constants, from strained cells in the ground state's own method, give the speeds and the Debye temperature. Cahill's model gives the conductivity of a glass, and Slack's formula a rough one for the crystal, with no scattering calculated and the anharmonicity guessed from Poisson's ratio. In our test on 51 measured crystals, with r²SCAN's elastic constants, Slack's was typically off by a factor of 2.6, either way. The ground state's own program gives the stresses. Our own scripts fit the elastic constants to them, and apply the published formulas."}, "values": {"longitudinal_sound_speed_of_a_polycrystal_in_km/s": 10.79, "shear_sound_speed_of_a_polycrystal_in_km/s": 6.71, "Debye_mean_of_the_sound_speeds_in_km/s": 7.21, "highest_sound_speed_in_any_direction_in_km/s": 12.65, "lowest_sound_speed_in_any_direction_in_km/s": 5.21, "acoustic_impedance_of_a_polycrystal_in_MRayl": 28.8, "Debye_temperature_from_the_elastic_constants_in_K": 1013, "least_lattice_thermal_conductivity_at_300_K_by_Cahill's_model_in_W/(m_K)": 1.75, "lattice_thermal_conductivity_at_300_K_by_Slack's_formula_in_W/(m_K)": null}, "structure": {"cell": {"a": 3.068, "c": 3.499}, "sites": [["Mg", "1a", 0, 0, 0], ["B", "2d", "1/3", "2/3", 0.5]], "relaxed_in": "vdW-DF3-opt2", "starting_structure": "a measured one from the Crystallography Open Database"}, "notes_on_the_results": {"notes": ["Sound, from the elastic constants by VASP's vdW-DF3-opt2: in a polycrystal 10.79 km/s lengthwise and 6.71 in shear, from a bulk modulus of 150 GPa, a shear modulus of 121 GPa and a density of 2.67 g/cm³. Its acoustic impedance is 28.8 MRayl.", "The three waves' speeds in km/s are 12.65, 8.31 and 5.21 along a; 9.98, 5.21 and 5.21 along c. Over all directions they range from 5.21 to 12.65.", "Debye temperature: 1013 K, from a mean speed of 7.21 km/s, which is over the single crystal's directions and weights the slowest waves most.", "Cahill's model gives 1.75 W/(m K) at 300 K for the conductivity that its lattice would have as a glass, which is roughly the least that it could have.", "In vdW-DF3-opt2 it is a metal, whose electrons carry and scatter heat, so Slack's estimate is left out."]}, "run_times": {"this_calculation": ["The learned potential PET-OMat, finite-difference Hessian to precondition DFT's relaxation, 4 runs (3 atoms): 2 to 12 s each on 4 vCPUs (AMD EPYC), summing to 27 s.", "VASP, vdW-DF3-opt2 relaxation in a fixed cell for the elastic constants, 4 runs (3 atoms, 12,096 k-points): from 30 s (1 step) to 6.3 min (3 steps) on 16 vCPUs, summing to 12 min.", "Together these used 3.3 vCPU-hours."]}}